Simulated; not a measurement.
{"formula": "BaHTe", "space_group": "R3m", "property": "Bader charges", "method": {"name": "r²SCAN+rVV10, with Bader's analysis of the density", "program": "our DFT code", "known_error": "In our tests on over 100 crystals, our DFT code's and VASP's mean charges of an element differed by 0.01 e in the median, and by about 0.3 e at most, in perchlorates, where our DFT code's match a calculation with all the electrons."}, "notes": ["Sites are numbered by element in the order of the structure's list, and are given only where an element's atoms differ by 0.05 e or more.", "A Bader charge is not an oxidation state: in a salt it's usually smaller, and in an alloy it also counts how the atoms share the space.", "Our own script averages the atoms' charges, and gives any maximum of the density on a bond between two like atoms of a non-metal or metalloid to those atoms.", "The values leave out spin–orbit coupling.", "The remaining notes are on the crystal's structure and ground state.", "The gap in r²SCAN+rVV10 is typically 20 to 30% too narrow, by our tests.", "With spin–orbit coupling a gap in r²SCAN+rVV10 is usually too narrow, so it needn't be nearer the real one than the gap without."], "structure": {"cell": {"a": 4.874, "c": 25.603}, "sites": [["Ba", "3a", 0, 0, 0], ["Ba", "3a", 0, 0, 0.1693], ["H", "3a", 0, 0, 0.3233], ["H", "3a", 0, 0, 0.3531], ["Te", "3a", 0, 0, 0.5832], ["Te", "3a", 0, 0, 0.7533]], "relaxed_in": "r²SCAN+rVV10", "starting_structure": "a calculated one from the Alexandria database"}, "values": {"mean_charges_e": {"Ba": 1.41, "H": -0.04, "Te": -1.37}, "charges_of_unlike_sites_e": {"H1": -0.07, "H2": -0.01}, "mean_basin_volumes_Å3": {"Ba": 28.5, "H": 6.5, "Te": 52.8}}, "ground_state": {"method": "r²SCAN+rVV10", "program": "our DFT code", "energy_above_hull_meV_per_atom": 29, "magnetic_order": "none"}, "run_times": {"this_property": ["Our DFT code, r²SCAN+rVV10 single point with Bader charges (6 atoms, 256 k-points): 23 s on 4 vCPUs (Intel Xeon)."]}}